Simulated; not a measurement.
{"formula": "Au3InGa7", "space_group": "R-3c", "property": "optical response and colour of a metal", "method": {"name": "r²SCAN", "program": "dft", "known_error": "In our tests on 21 metals, its reflectance near 633 nm missed the measured one by 4 percentage points in the median, but by 19 to 28 in copper, TiN and AuAl₂, and in an earlier test by 38 in VN."}, "notes": ["The spectrum is that of independent particles, without local fields or spin–orbit coupling. The free electrons' damping isn't calculated, but taken as 0.1 eV. The transitions between bands are smeared by 0.1 eV, and their lifetimes, which would smooth peaks and dips, are left out.", "A reflectance is a flat surface's at normal incidence, and the colour is that of its mirror reflection in daylight. They and ε are means over polarisations. The film is free-standing and has that mean ε, and the sunlight is AM1.5G. The sphere is far smaller than the wavelength, and a value for a range is a mean over photon energy.", "r²SCAN puts the filled d bands of Au too high, so any transitions from them begin too low, in a true metal by some tenths of an eV.", "The lowest plasmon is taken as the first energy at which ε₁ rises through zero with an ε₂ under 2, or under 5 if that zero is sharp. The strongest peak of energy loss can lie far higher. Over 8 eV ε₁ often grazes zero, so the plasmon can be many eV wide, and another zero could have counted. Its energy hasn't been tested against measurement."], "values": {"unscreened_plasma_energy_of_free_electrons_eV": 5.03, "least_unscreened_plasma_energy_over_polarisations_eV": 4.97, "polarisation_of_plasmon_and_onset": "none, as they are those of the mean ε", "lowest_plasmon_eV": 13.89, "interband_onset_eV": null, "reflectance_percent": {"450 nm": 74, "550 nm": 76, "633 nm": 77, "650 nm": 77}, "permittivity_at_633_nm": {"ε1": -27, "ε2": 34}, "interband_ε2": {"0.5 eV": 133, "0.75 eV": 93, "1 eV": 64, "1.25 eV": 53, "1.5 eV": 52, "2 eV": 32, "3 eV": 13, "5 eV": 3.9}, "plasmonic_quality_−ε1/ε2_at_633_nm": 0.78, "colour_CIELAB": {"L*": 90, "a*": 0, "b*": 2, "C*": 2}, "sunlight_absorbed_by_an_opaque_piece_percent": 24, "daylight_through_a_10_nm_film_percent": 13, "width_of_hyperbolic_range_eV": 0.0, "absorption_of_a_small_sphere_in_water_um2_per_um3": {"400 to 700 nm": 8.5, "700 to 1350 nm": 2.4}, "mean_interband_ε2_from_800_to_2500_nm": 73}, "structure": {"cell": {"a": 8.26, "c": 21.029}, "sites": [["Au", "18e", 0.3151, 0, 0.25], ["In", "6b", 0, 0, 0], ["Ga", "6a", 0, 0, 0.25], ["Ga", "36f", 0.01, 0.2031, 0.1333]], "relaxed_in": "r²SCAN", "starting_structure": "a calculated one from the Alexandria database"}, "ground_state": {"method": "r²SCAN", "program": "dft", "energy_above_hull_meV_per_atom": 83, "magnetic_order": "none"}, "notes_on_the_results": {"notes": ["The free electrons' plasma energy is 5.03 eV (5.1 across c and 5.0 along c). With the transitions between bands, the lowest plasmon lies at 13.89 eV, where the mean ε₁ rises through zero and ε₂, with the free electrons' part, is 0.68.", "The mean ε₂ of the transitions between bands is already over 1 at 0.3 eV, the lowest energy that is looked at, so no onset is given. A clear window, in which it stays under 1 just above the plasmon, is looked for only where the plasmon lies under 5 eV.", "The absorption of a small sphere of it in water has no strong, clear peak between 0.5 and 5 eV, but rises to 118 μm² per μm³ by 5 eV. The sphere's plasmon needs ε₁ near −3.5 and a small ε₂."]}, "run_times": {"this_property": ["r²SCAN single point with independent-particle optics (22 atoms, 162 k-points, 81-point k-mesh for the optics, 284 bands, k·p interpolation between the k-points): 70 s on 16 vCPUs (Intel Xeon)."]}}